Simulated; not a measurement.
{"formula": "MnAu3", "space_group": "P4/mmm", "property": "magnetic ground state among collinear orders", "method": {"name": "r²SCAN", "program": "dft", "known_error": "On metals of V to Ni other than oxides and halides in our tests, it told rightly whether a magnet has a net moment or is an antiferromagnet in 82 of 96, made strong magnets' net moments 14% too large on average, and gave moments to 13 of 22 that have no magnetic order. Its competing phases and elements may have used any of our builds. Put on one zero, their energies agreed within 0.13 meV per atom in nine of ten, but about one magnetic run in fifty ended in another state."}, "notes": ["The moments are spins alone, and a site's is that within a sphere whose radius is about 0.4 of its atom's shortest bond.", "A label such as Au2 counts that element's sites, in the structure's order.", "The values with spin–orbit coupling rest on a further run, with no atom moved and the spins started along c. All the others leave it out.", "Plain r²SCAN's moments in the antiferromagnetic metals that we tested were about right where the measured ones are large, but 1 to 2 μB too high where those are about 2 μB or less. Plain r²SCAN also gives moments, small or large, to many metals that have no magnetic order."], "caution": "Some of these results are doubtful; see the notes after them.", "values": {"magnetic_order": "antiferromagnetic", "kind_of_order_is_decided_in_this_method": true, "net_moment_μB_per_formula_unit": 0.0, "site_moments_μB": {"Mn": [4.25, -4.25], "Au2": [0.05, -0.05]}, "with_spin_orbit": {"sizes_of_spin_moments_μB": {"Mn": 4.24}}, "without_it_on_the_same_k_points": {"sizes_of_spin_moments_μB": {"Mn": 4.25}}, "list_of_orders": [{"order": "the ground state's order (spins opposed in none of the Mn–Mn pairs at 3.38 Å, none at 3.41 Å and all at 5.93 Å)", "energy_meV_per_magnetic_atom": -12.1}, {"order": "parallel spins", "energy_meV_per_magnetic_atom": 0}, {"order": "spins opposed in all of the Mn–Mn pairs at 3.38 Å, none at 3.41 Å and all at 5.93 Å", "energy_meV_per_magnetic_atom": 35}, {"order": "spins opposed in none of the Mn–Mn pairs at 3.38 Å, all at 3.41 Å and all at 5.93 Å", "energy_meV_per_magnetic_atom": 39}]}, "structure": {"cell": {"a": 3.422, "c": 5.847}, "sites": [["Mn", "1a", 0, 0, 0], ["Au", "1b", 0, 0, 0.5], ["Au", "2h", 0.5, 0.5, 0.2404]], "relaxed_in": "r²SCAN", "starting_structure": "a calculated one from the Alexandria database"}, "ground_state": {"method": "r²SCAN", "program": "dft", "energy_above_hull_meV_per_atom": 25}, "notes_on_the_results": {"notes": ["By their coarse meshes of k-points, the list's energies can be several meV off.", "The crystal's relaxation began in space group Pmmm with 4 atoms in the primitive cell, and ended within 0.03 Å of the higher symmetry of space group P4/mmm.", "Another structure of this formula, one from OQMD in space group Pmmn, lies 15 meV per atom below the crystal.", "Spins are parallel out to 4.84 Å, and opposed in all of the Mn–Mn pairs at 5.85 Å and in all at 6.77 Å. The spins form alternating (001) layers, 5.8 Å apart.", "This is the lowest state found from 12 collinear starts. The list's distances and energies, per Mn, are from rougher runs with fewer k-points, on the structure relaxed from parallel spins. With the two compared states relaxed and with the full k-points, this state lies 10.7 meV per Mn below parallel spins. The list leaves out further states, from +94 up."]}}